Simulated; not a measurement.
{"formula": "Tl3TeS3", "space_group": "C2/m", "property": "orbital make-up of the electronic states", "method": {"name": "r²SCAN+rVV10, with Löwdin's projections of the states", "program": "our DFT code", "known_error": "In our tests on 61 crystals, our DFT code and VASP agreed within 0.05 eV on a centre and 1 point on a share nine times in ten, but another choice of orbitals often changes a share by 10 to 60% of itself, and typically moves a centre by 0.1 eV, or by 0.3 for an early metal's d and 0.7 for a metal's p."}, "notes": ["Our DFT code projects the states on free atoms' orbitals, made orthogonal by Löwdin's method, and our own script averages over energy, so counts and shares are approximate.", "A shell's centre is the mean energy of the middle 80% of its filled states, over all its element's atoms, and its marks are the means around their 10% and 90% points. Its count includes its share of the bonds, so a formally empty shell has one too.", "Energies are from the Fermi level, and states are counted down to −17 eV. A shell may have gaps between its marks, so its centre is a mean and needn't be a level. Weight in a distant band can pull a mark far out, and the centre too.", "Densities of states are of both spins, and are converged to about 5%, except beside narrow peaks and in dips. Those at the Fermi level are averaged over about 0.1 eV, so beside a steep edge they take in its tail.", "The rest of the states lies in shells that aren't named, such as most elements' outer s, or in no orbital, as between the atoms.", "These states are calculated without spin–orbit coupling, which would split Te 5p and Tl 6p."], "caution": "The crystal's structure or ground state is in some doubt; see the notes after the results.", "structure": {"cell": {"a": 13.975, "b": 8.365, "c": 8.029, "beta": 118.11}, "sites": [["Tl", "4g", 0, 0.2418, 0], ["Tl", "4h", 0, 0.2493, 0.5], ["Tl", "4i", 0.2682, 0, 0.9996], ["Te", "4i", 0.2449, 0, 0.47], ["S", "4i", 0.0421, 0, 0.783], ["S", "8j", 0.2364, 0.2145, 0.2674]], "relaxed_in": "r²SCAN+rVV10", "starting_structure": "a calculated one from the Alexandria database"}, "values": {"filled_shells": {"Tl 6s": {"electrons_per_atom": 1.8, "centre_eV": -4.63, "lower_mark_eV": -6.5, "upper_mark_eV": -1.0}, "Tl 6p": {"electrons_per_atom": 1.1, "centre_eV": null, "lower_mark_eV": null, "upper_mark_eV": -0.9}, "Te 5s": {"electrons_per_atom": 1.9, "centre_eV": -11.47, "lower_mark_eV": -15.0, "upper_mark_eV": -5.3}, "Te 5p": {"electrons_per_atom": 3.5, "centre_eV": null, "lower_mark_eV": null, "upper_mark_eV": -0.8}, "S 3p": {"electrons_per_atom": 4.5, "centre_eV": -2.77, "lower_mark_eV": -6.1, "upper_mark_eV": -0.9}}, "states_at_the_fermi_level_per_eV_per_atom": 0.081, "mean_states_per_eV_per_atom_in_ranges_from_the_fermi_level": {"−1.5 to 0 eV": 0.56, "−0.3 to 0 eV": 0.083, "0 to 0.3 eV": 0.3, "0 to 1.5 eV": 0.11}, "shares_at_the_fermi_level_percent": {"S 3p": 49, "Te 5p": 22, "Tl 6s": 16, "Tl 6p": 10, "the rest": 2}, "states_at_the_fermi_level_per_eV_per_atom_of_its_element": {"Tl 6s": 0.03, "Tl 6p": 0.019, "Te 5s": 0.0, "Te 5p": 0.13, "S 3p": 0.093}}, "ground_state": {"method": "r²SCAN+rVV10", "program": "our DFT code", "energy_above_hull_meV_per_atom": 74, "magnetic_order": "none"}, "notes_on_the_results": {"notes": ["Part of Tl 6p lies far down, among the s bands, which pull its lower mark down to −13.1 eV, and can pull its centre too, which comes out at −4.18 eV, so neither is given as a value.", "Part of Te 5p lies far down, among the s bands, which pull its lower mark down to −9.4 eV, and can pull its centre too, which comes out at −3.78 eV, so neither is given as a value.", "Within 1.5 eV of the Fermi level the density of states, per eV and atom and averaged over about 0.1 eV, is highest (0.89) at the lower end of that range. Unaveraged, it is under 0.002, as in a gap or a very light band, from about +0.47 to +1.27 eV.", "The remaining notes are on the crystal's structure and ground state.", "The ground state's bands, in r²SCAN+rVV10, touch or overlap only slightly, and that functional can close a real gap."]}, "run_times": {"this_property": ["Our DFT code, r²SCAN+rVV10 single point with density of states (14 atoms, 5×5×5 k-mesh, 10×10×10 k-mesh for the density of states): 98 s on 16 vCPUs (Intel Xeon)."]}}